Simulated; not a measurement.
{"formula": "CuGaS2", "space_group": "I-42d", "property": "band gap", "method": {"name": "HSE06, without phonons or spin–orbit coupling, but for the values that name the coupling", "program": "dft", "known_error": "In our tests on 80 compounds of Cu or Ag, HSE06 missed the measured gap by 0.35 eV on average, and was usually too narrow."}, "values": {"band_gap_eV": 2.15, "gap_type": "direct", "valence_top_at": "Γ", "conduction_bottom_at": "Γ", "least_direct_gap_eV": 2.15, "band_gap_with_spin_orbit_eV": 2.14}, "measured": ["The measured band gap is 2.53 eV, with an exciton binding energy of 29 meV added, extrapolated to 0 K, by photoluminescence, on a single crystal, taken here to be of the form with space group I-42d (Levcenco et al., Physica B Condensed Matter, 2010).", "A measured gap includes the effects of vibrations and of spin–orbit coupling, which usually narrow it, and an optical one is lower again by the exciton's binding. Where the gap is indirect, a value that isn't said to be direct or indirect may be the lowest direct gap.", "Measured: band gap 2.4 eV.", "Measured: band gap 2.4 eV (chalcopyrite, 300 K).", "Measured: band gap 2.5 eV (chalcopyrite, 298 K, direct).", "Measured: band gap 2.43 eV (chalcopyrite).", "Measured: band gap 2.5 eV (chalcopyrite, 298 K)."], "structure": {"cell": {"a": 5.319, "c": 10.513}, "sites": [["Cu", "4a", 0, 0, 0], ["Ga", "4b", 0, 0, 0.5], ["S", "8d", 0.2501, 0.25, 0.125]], "relaxed_in": "r²SCAN", "starting_structure": "a measured one from the Crystallography Open Database"}, "ground_state": {"method": "r²SCAN", "program": "dft", "energy_above_hull_meV_per_atom": 0, "band_gap_eV": 1.25, "magnetic_order": "none"}, "notes_on_the_results": {"notes": ["The gap with spin–orbit coupling is HSE06's, less the 0.01 eV that the coupling takes from the gap in r²SCAN on this structure."]}, "run_times": {"this_property": ["HSE06 single point (8 atoms, 5×5×5 k-mesh): 55 s on 16 vCPUs (Intel Xeon).", "r²SCAN+SOC single point with band energies (8 atoms, 75 k-points, with a search for the band edges): 58 s on 16 vCPUs (Intel Xeon).", "Together these used 30 vCPU-minutes.", "Of these, the runs added for a study of the band edges with spin–orbit coupling used 15 vCPU-minutes."]}}